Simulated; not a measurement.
{"formula": "EuMgZn", "space_group": "P-62m", "property": "Mössbauer parameters", "of": {"nucleus": "151Eu"}, "method": {"name": "r²SCAN", "program": "dft", "known_error": "In our tests its isomer shifts missed 26 measured ones by 1.3 mm/s on average, of a range of 14."}, "notes": ["The parameters are for atoms at rest. Velocities are for the γ ray of 21.54 keV. The coupling is eQVzz, for the ground level's tabulated quadrupole moment Q of +903 mb (Stone, IAEA, INDC(NDS)-0833, 2021).", "The isomer shift is against EuF₃, from the density at the nucleus by a straight line that is fitted to the measured shifts of 26 sites. It spreads the shifts of Eu(II) about half as widely again as they are measured. For Eu(III) it has held only in oxides and a fluoride. Beside Cl and Br, r²SCAN left that ion partly divalent, and its shift 4 mm/s too low. We haven't compared this nucleus's calculated couplings with measured ones.", "Spin–orbit coupling is left out, which can move the gradients at and beside Eu. In our tests it moved some heavy elements' by next to nothing, and Bi's in Bi₂Se₃ by over half.", "The gradients are those of the magnetic state, whose order, uneven filling of the orbitals or slight distortion can give a site a gradient or an asymmetry that the structure's symmetry forbids.", "In a metal, Eu that is really trivalent or of intermediate valence can come out too nearly divalent, with a shift that is several mm/s too low.", "The remaining notes are on the crystal's structure and ground state.", "r²SCAN puts Eu's filled 4f levels too high, which narrows the gap of a compound of divalent Eu or closes it, and its volume can be 5% too small.", "r²SCAN can choose the wrong magnetic order in a metal."], "structure": {"cell": {"a": 7.56, "c": 4.594}, "sites": [["Eu", "3f", 0.417, 0, 0], ["Mg", "3g", 0.763, 0, 0.5], ["Zn", "1a", 0, 0, 0], ["Zn", "2d", "1/3", "2/3", 0.5]], "relaxed_in": "r²SCAN", "starting_structure": "a calculated one from the Alexandria database"}, "values": {"sites": {"Eu": {"isomer_shift_mm_per_s": -7.3, "quadrupole_coupling_mm_per_s": 4.2, "Vzz_1e21_V_per_m2": 3.34, "asymmetry": 0.62, "Vzz_axis": "at right angles to c (towards a neighbouring Zn)"}}}, "ground_state": {"method": "r²SCAN", "program": "dft", "energy_above_hull_meV_per_atom": 2, "magnetic_order": "ferromagnetic"}, "notes_on_the_results": {"notes": ["No hyperfine field is given, since in our tests at Eu and Gd its contact part was 3 to 8 times the whole measured field."]}, "run_times": {"this_property": ["r²SCAN single point with electric field gradients, 2 runs (9 atoms, spin-polarised): 78 s (2,178 k-points) and 1.9 min (1,134 k-points) on 16 vCPUs."]}}